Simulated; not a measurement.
{"formula": "Cu2InSnS4", "space_group": "I-42m", "property": "relaxed structure and formation energy", "method": {"name": "r²SCAN", "program": "dft", "known_error": "On compounds other than oxides and halides in our tests, it missed measured formation enthalpies by 0.06 eV per atom and volumes by 1.6% on average. Its competing phases and elements may have used any of our builds. Put on one zero, their energies agreed within 0.13 meV per atom in nine of ten, but about one magnetic run in fifty ended in another state."}, "notes": ["A learned potential took the relaxation's first steps, and DFT finished it. No distortion of lower symmetry was looked for, except any that an order of spins or orbitals brings, so the crystal may be unstable against one.", "The values with spin–orbit coupling rest on a further run, with no atom moved. All the others leave it out.", "The hull is built from a list of measured and predicted phases of these elements, in the same method. Most of those were relaxed by a learned potential and then loosely by DFT, which in a few left the potential's cell as it was.", "In our tests the cohesive energies of 22 transition metals missed by 0.4 eV per atom on average, and a compound carries its elements' errors in proportion.", "The states at the Fermi level are averaged over about 0.1 eV.", "Our list of phases has no other structure of this formula, so none was compared."], "structure": {"cell": {"a": 5.685, "c": 10.924}, "sites": [["Cu", "4d", 0, 0.5, 0.25], ["In", "2a", 0, 0, 0], ["Sn", "2b", 0, 0, 0.5], ["S", "8i", 0.2402, 0.2402, 0.1439]], "relaxed_in": "r²SCAN", "before_relaxation": {"source": "a calculated one from the Alexandria database", "space_group": "I-42m", "cell": {"a": 5.733, "c": 11.032}, "sites": [["Cu", "4d", 0, 0.5, 0.25], ["In", "2a", 0, 0, 0], ["Sn", "2b", 0, 0, 0.5], ["S", "8i", 0.2406, 0.2406, 0.1444]]}}, "values": {"formation_energy_eV_per_atom": -0.452, "energy_above_hull_meV_per_atom": 94, "cohesive_energy_eV_per_atom": 3.61, "band_gap_eV": 0.0, "states_at_fermi_level_per_eV_per_atom": 0.38, "unenhanced_sommerfeld_coefficient_mJ_per_K2_per_mol_of_atoms": 0.9, "density_g_per_cm3": 4.6, "volume_Å3_per_atom": 22.07, "magnetic_order": "none", "formation_energy_with_spin_orbit_eV_per_atom": -0.45, "band_gap_with_spin_orbit_eV": 0.0, "states_at_fermi_level_with_spin_orbit_per_eV_per_atom": 0.38, "dimensions_of_bonding": 3, "is_polar": false, "nearest_neighbours_Å": {"Cu–S": 2.32, "In–S": 2.49, "Sn–S": 2.61}, "neighbours": {"Cu": "4 S at 2.32 Å [CuS₄ tetrahedron, angles 104 to 120°]", "In": "4 S at 2.49 Å [InS₄ tetrahedron, angles 102 to 113°]", "Sn": "4 S at 2.61 Å [SnS₄ tetrahedron]", "S": "2 Cu at 2.32 Å, 1 In at 2.49 Å and 1 Sn at 2.61 Å"}, "shortest_distances_of_other_pairs_Å": {"Cu–In": 3.94, "Cu–Sn": 3.94}, "lowest_mixture_of_other_formulas": [{"formula": "CuInS2", "space_group": "I-42d", "share_of_atoms": 0.5, "formation_energy_eV_per_atom": -0.64, "structure_is_from": "the Materials Project"}, {"formula": "Cu3SnS4", "space_group": "I-42m", "share_of_atoms": 0.333, "formation_energy_eV_per_atom": -0.435, "structure_is_from": "Alexandria"}, {"formula": "SnS", "space_group": "Pnma", "share_of_atoms": 0.167, "formation_energy_eV_per_atom": -0.488, "structure_is_from": "the Materials Project"}], "energy_above_that_mixture_meV_per_atom": 94}, "notes_on_the_results": {"notes": ["Through its 4 S, Cu shares corners with 4 Cu (Cu–S–Cu 120°), 4 In and 4 Sn. Through its 4 S, In shares corners with 8 Cu and 4 Sn. Through its 4 S, Sn shares corners with 8 Cu and 4 In.", "The formation energy is relative to fcc Cu, tetragonal In, grey Sn and orthorhombic S₈.", "No lower state came from starting with parallel spins. The first, coarse run had moments, which died in the relaxation."]}, "run_times": {"relaxation_and_ground_state": ["The learned potential PET-MAD, first guess at the structure, which DFT may not use (8 atoms): 15 s on 4 vCPUs (AMD EPYC).", "r²SCAN single point, 5 runs (8 atoms): from 11 s (200 k-points, light settings) to 22 s (600 k-points) on 4 vCPUs (AMD EPYC), summing to 76 s.", "r²SCAN relaxation, 2 runs (8 atoms, 245 k-points, spin-polarised, 5 steps): 12 to 14 s each on 16 vCPUs (AMD EPYC).", "r²SCAN single point with band energies (8 atoms, 245 k-points, bands at 114 k-points): 24 s on 4 vCPUs (AMD EPYC).", "r²SCAN single point with density of states (8 atoms, 5×5×5 k-mesh, 10×10×10 k-mesh for the density of states): 22 s on 4 vCPUs (AMD EPYC).", "r²SCAN+SOC single point with density of states (8 atoms, 5×5×5 k-mesh, 10×10×10 k-mesh for the density of states): 22 s on 16 vCPUs (AMD EPYC).", "Together these used 22 vCPU-minutes."]}}